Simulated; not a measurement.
{"formula": "MgNb2Ni9", "space_group": "P4/mmm", "property": "orbital make-up of the electronic states", "method": {"name": "r²SCAN, with Löwdin's projections of the states", "program": "our DFT code", "known_error": "In our tests on 61 crystals, our DFT code and VASP agreed within 0.05 eV on a centre and 1 point on a share nine times in ten, but another choice of orbitals often changes a share by 10 to 60% of itself, and typically moves a centre by 0.1 eV, or by 0.3 for an early metal's d and 0.7 for a metal's p."}, "notes": ["Our DFT code projects the states on free atoms' orbitals, made orthogonal by Löwdin's method, and our own script averages over energy, so counts and shares are approximate.", "A shell's centre is the mean energy of the middle 80% of its filled states, over all its element's atoms, and its marks are the means around their 10% and 90% points. Its count includes its share of the bonds, so a formally empty shell has one too.", "Energies are from the Fermi level, and states are counted down to −12 eV, or −17 for Nb 4d. A shell may have gaps between its marks, so its centre is a mean and needn't be a level. Weight in a distant band can pull a mark far out, and the centre too.", "Densities of states are of both spins, and are converged to about 5%, except beside narrow peaks and in dips. Those at the Fermi level are averaged over about 0.1 eV, so beside a steep edge they take in its tail.", "The rest of the states lies in shells that aren't named, such as most elements' outer s, or in no orbital, as between the atoms. Most metals' empty p shells aren't projected on, so their neighbours' counts and shares take in part of that weight."], "structure": {"cell": {"a": 3.635, "c": 10.826}, "sites": [["Mg", "1a", 0, 0, 0], ["Nb", "2g", 0, 0, 0.3267], ["Ni", "1c", 0.5, 0.5, 0], ["Ni", "2e", 0, 0.5, 0.5], ["Ni", "2h", 0.5, 0.5, 0.336], ["Ni", "4i", 0, 0.5, 0.1691]], "relaxed_in": "r²SCAN", "starting_structure": "a calculated one from the Alexandria database"}, "values": {"filled_shells": {"Nb 4d": {"electrons_per_atom": 4.4, "centre_eV": -4.02, "lower_mark_eV": -5.7, "upper_mark_eV": -1.7}, "Ni 3d": {"electrons_per_atom": 8.9, "centre_eV": -2.59, "lower_mark_eV": -4.3, "upper_mark_eV": -1.2}}, "states_at_the_fermi_level_per_eV_per_atom": 0.21, "mean_states_per_eV_per_atom_in_ranges_from_the_fermi_level": {"−1.5 to 0 eV": 0.82, "−0.3 to 0 eV": 0.079, "0 to 0.3 eV": 1.16, "0 to 1.5 eV": 0.89}, "shares_at_the_fermi_level_percent": {"Ni 3d": 43, "Nb 4d": 35, "the rest": 22}, "states_at_the_fermi_level_per_eV_per_atom_of_its_element": {"Nb 4d": 0.45, "Ni 3d": 0.12}}, "ground_state": {"method": "r²SCAN", "program": "our DFT code", "energy_above_hull_meV_per_atom": 15, "magnetic_order": "none"}, "notes_on_the_results": {"notes": ["Within 1.5 eV of the Fermi level the density of states, per eV and atom and averaged over about 0.1 eV, is highest (1.78) at −1.15 eV. Within 1.5 eV of the Fermi level it is lowest (0.052) at −0.30 eV."]}, "run_times": {"this_property": ["Our DFT code, r²SCAN single point with density of states (12 atoms, 400 k-points, 1,944-point k-mesh for the density of states): 29 s on 16 vCPUs (AMD EPYC)."]}}